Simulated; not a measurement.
{"formula": "TiCo2", "space_group": "Fd-3m", "property": "magnetocrystalline anisotropy and orbital moments", "method": {"name": "r²SCAN with spin–orbit coupling, by second variation with a local stand-in for r²SCAN's exchange–correlation kernel in the spins' response", "program": "dft", "known_error": "We haven't tested its orbital moments against measurements."}, "notes": ["Orbital moments are means over a site's atoms, within atomic spheres, in second variation, and positive where parallel to the atom's spin.", "The finest k-mesh has 512 points, with 53 empty bands and a smearing of 0.1 eV.", "The remaining notes are on the crystal's structure and ground state.", "r²SCAN puts the magnetic metals Cr, Fe and Co too low in energy beside many of their compounds, so one that has been made can seem unstable, most of all where that element is among its competing phases.", "r²SCAN can give a metal moments that are too large, or that the real one lacks, and can choose the wrong order."], "values": {"anisotropy_constant_MJ_per_m3": null, "spin_magnetisation_T": 0.64, "orbital_moments_μB": {"spins along a": {"Ti": -0.028, "Co": 0.07}}}, "structure": {"origin_choice": 2, "cell": {"a": 6.687}, "sites": [["Ti", "8a", 0.125, 0.125, 0.125], ["Co", "16d", 0.5, 0.5, 0.5]], "relaxed_in": "r²SCAN", "starting_structure": "a measured one from the Crystallography Open Database"}, "ground_state": {"method": "r²SCAN", "program": "dft", "energy_above_hull_meV_per_atom": 48, "magnetic_order": "ferrimagnetic"}, "notes_on_the_results": {"notes": ["Spin–orbit coupling is added to the collinear state by second variation. In r²SCAN the spin moments within atomic spheres are Ti −0.66, Co 1.54 μB.", "The crystal and its order are cubic, so to second order in the coupling no direction is favoured. The fourth-order constant that is left isn't calculated. In a metal it is usually some hundredths of a MJ/m³, but can be much more where an atom has a large orbital moment."]}, "run_times": {"this_property": ["r²SCAN single point with force-theorem magnetic anisotropy (6 atoms, 8×8×8 k-mesh, spin-polarised): 13 s on 4 vCPUs (AMD EPYC)."]}}